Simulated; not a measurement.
{"formula": "Cu3Au3Al2", "space_group": "Immm", "property": "relaxed structure and formation energy", "method": {"name": "r²SCAN", "program": "our DFT code", "known_error": "On alloys and other crystals with few anions or none in our tests, it missed measured formation enthalpies by 0.05 eV per atom and volumes by 1.5% on average. Its competing phases and elements may have used any of our builds. Put on one zero, their energies agreed within 0.13 meV per atom in nine of ten, but about one magnetic run in fifty ended in another state."}, "notes": ["A learned potential took the relaxation's first steps, and DFT finished it. No distortion of lower symmetry was looked for, except any that an order of spins or orbitals brings, so the crystal may be unstable against one.", "The values with spin–orbit coupling rest on a further run, with no atom moved. All the others leave it out. In our tests on six compounds, our DFT code and VASP differed by 0.01 eV per atom on average in the coupling's effect on the formation energy.", "The hull is built from a list of measured and predicted phases of these elements, in the same method. Most of those were relaxed by a learned potential and then loosely by DFT, which in a few left the potential's cell as it was.", "In our tests the cohesive energies of 22 transition metals missed by 0.4 eV per atom on average, and a compound carries its elements' errors in proportion.", "The states at the Fermi level are averaged over about 0.1 eV.", "A label such as Cu1 counts that element's sites, in the structure's order.", "The formation energy is relative to fcc Cu, fcc Au and fcc Al.", "Our list of phases has no other structure of this formula, so none was compared."], "values": {"formation_energy_eV_per_atom": -0.176, "energy_above_hull_meV_per_atom": 76, "cohesive_energy_eV_per_atom": 3.82, "band_gap_eV": 0.0, "states_at_fermi_level_per_eV_per_atom": 0.29, "unenhanced_sommerfeld_coefficient_mJ_per_K2_per_mol_of_atoms": 0.68, "density_g_per_cm3": 11.82, "volume_Å3_per_atom": 14.67, "magnetic_order": "none", "formation_energy_with_spin_orbit_eV_per_atom": -0.195, "band_gap_with_spin_orbit_eV": 0.0, "states_at_fermi_level_with_spin_orbit_per_eV_per_atom": 0.29, "dimensions_of_bonding": 3, "is_polar": false, "nearest_neighbours_Å": {"Au–Al": 2.58, "Cu–Au": 2.62, "Cu–Cu": 2.63}, "neighbours": {"Cu1": "4 Cu at 2.65 Å, 4 Au at 2.77 Å and 2 Al at 2.80 Å", "Cu2": "3 Au (2 at 2.62 and 1 at 2.71 Å), 3 Cu (1 at 2.63 and 2 at 2.65 Å) and 4 Al (2 at 2.72 and 2 at 2.74 Å)", "Au1": "4 Cu at 2.62 Å, 4 Au at 2.79 Å and 2 Al at 2.81 Å", "Au2": "4 Al (2 at 2.58 and 2 at 2.61 Å), 3 Cu (1 at 2.71 and 2 at 2.77 Å) and 3 Au (2 at 2.79 and 1 at 3.16 Å)", "Al": "5 Au (2 at 2.58, 2 at 2.61 and 1 at 2.81 Å) and 5 Cu (2 at 2.72, 2 at 2.74 and 1 at 2.80 Å)"}, "shortest_distances_of_other_pairs_Å": {"Al–Al": 3.24}, "lowest_mixture_of_other_formulas": [{"formula": "Cu2AuAl", "space_group": "Pmmn", "share_of_atoms": 0.591, "formation_energy_eV_per_atom": -0.245, "structure_is_by_analogy": true}, {"formula": "CuAu4Al2", "space_group": "R-3m", "share_of_atoms": 0.318, "formation_energy_eV_per_atom": -0.293, "structure_is_from": "Alexandria"}, {"formula": "Cu3Au4Al", "space_group": "I4/mmm", "share_of_atoms": 0.091, "formation_energy_eV_per_atom": -0.16, "structure_is_from": "Alexandria"}], "energy_above_that_mixture_meV_per_atom": 76}, "structure": {"cell": {"a": 4.543, "b": 4.608, "c": 11.209}, "sites": [["Cu", "2a", 0, 0, 0], ["Cu", "4j", 0.5, 0, 0.3829], ["Au", "2c", 0.5, 0.5, 0], ["Au", "4j", 0.5, 0, 0.1408], ["Al", "4i", 0, 0, 0.2495]], "relaxed_in": "r²SCAN", "before_relaxation": {"source": "a calculated one from the Alexandria database", "space_group": "Immm", "cell": {"a": 4.626, "b": 4.709, "c": 11.178}, "sites": [["Cu", "2a", 0, 0, 0], ["Cu", "4j", 0.5, 0, 0.3825], ["Au", "2c", 0.5, 0.5, 0], ["Au", "4j", 0.5, 0, 0.1411], ["Al", "4i", 0, 0, 0.2488]]}}, "notes_on_the_results": {"notes": ["No lower state came from starting with parallel spins."]}, "run_times": {"relaxation_and_ground_state": ["The learned potential PET-MAD, first guess at the structure, which DFT may not use (8 atoms): 11 s on 4 vCPUs (AMD EPYC).", "Our DFT code, r²SCAN single point, 5 runs (8 atoms): from 9 s (75 k-points, spin-polarised) to 29 s (864 k-points) on 4 vCPUs (Intel Xeon), summing to 79 s.", "Our DFT code, r²SCAN relaxation, 2 runs (8 atoms): 16 s (864 k-points, 5 steps) and 19 s (320 k-points, 6 steps) on 16 vCPUs (Intel Xeon).", "Our DFT code, r²SCAN single point with band energies (8 atoms, 432 k-points, bands at 296 k-points): 19 s on 16 vCPUs (Intel Xeon).", "Our DFT code, r²SCAN single point with density of states (8 atoms, 147 k-points, 1,176-point k-mesh for the density of states): 41 s on 4 vCPUs (Intel Xeon).", "Our DFT code, r²SCAN+SOC single point with density of states (8 atoms, 147 k-points, 1,176-point k-mesh for the density of states): 30 s on 16 vCPUs (Intel Xeon).", "Together these used 31 vCPU-minutes."]}}